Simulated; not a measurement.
{"formula": "CuRh5Se8", "space_group": "F-43m", "property": "Bader charges", "method": {"name": "r²SCAN, with Bader's analysis of the density", "program": "our DFT code", "known_error": "In our tests on over 100 crystals, our DFT code's and VASP's mean charges of an element differed by 0.01 e in the median, and by about 0.3 e at most, in perchlorates, where our DFT code's match a calculation with all the electrons."}, "notes": ["Sites are numbered by element in the order of the structure's list, and are given only where an element's atoms differ by 0.05 e or more.", "A Bader charge is not an oxidation state: in a salt it's usually smaller, and in an alloy it also counts how the atoms share the space.", "Our own script averages the atoms' charges, and gives any maximum of the density on a bond between two like atoms of a non-metal or metalloid to those atoms.", "Electrons between the atoms, as in an electride, count as an atom's unless the density has a maximum there."], "caution": "The crystal's structure or ground state is in some doubt; see the notes after the results.", "structure": {"cell": {"a": 10.311}, "sites": [["Cu", "4a", 0, 0, 0], ["Rh", "4c", 0.25, 0.25, 0.25], ["Rh", "16e", 0.6262, 0.6262, 0.6262], ["Se", "16e", 0.3839, 0.3839, 0.3839], ["Se", "16e", 0.866, 0.866, 0.866]], "relaxed_in": "r²SCAN", "starting_structure": "a calculated one from the Alexandria database"}, "values": {"mean_charges_e": {"Cu": 0.45, "Rh": 0.3, "Se": -0.24}, "charges_of_unlike_sites_e": {"Rh1": 0.19, "Rh2": 0.32, "Se1": -0.21, "Se2": -0.28}, "mean_basin_volumes_Å3": {"Cu": 15.3, "Rh": 16.5, "Se": 22.0}}, "ground_state": {"method": "r²SCAN", "program": "our DFT code", "energy_above_hull_meV_per_atom": 28, "magnetic_order": "antiferromagnetic"}, "notes_on_the_results": {"notes": ["The remaining notes are on the crystal's structure and ground state.", "Only some starts reach its moments, and DFT often gives such a metal moments that the real one lacks, so this one's may not be real.", "In its magnetic order, a distortion strains the crystal by up to 1.5% and shifts atoms by up to 0.06 Å, which is averaged out in the structure that is given."]}, "run_times": {"this_property": ["Our DFT code, r²SCAN single point with Bader charges (28 atoms, 216 k-points, spin-polarised): 2.5 min on 16 vCPUs (AMD EPYC)."]}}